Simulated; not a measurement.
{"formula": "C18H20Ag2N8", "space_group": "P-1", "property": "band gap", "method": {"name": "HSE06, without phonons or spin–orbit coupling, but for the values that name the coupling", "program": "dft", "known_error": ""}, "notes": ["Coordinates of k are in the reciprocal axes of the conventional cell."], "caution": "The crystal's structure or ground state is in some doubt; see the notes after the results.", "values": {"band_gap_eV": 3.75, "gap_type": "direct", "valence_top_at": "zone-boundary point k = (0, 0.5, 0)", "conduction_bottom_at": "zone-boundary point k = (0, 0.5, 0)", "least_direct_gap_eV": 3.75, "band_gap_with_spin_orbit_eV": 3.74}, "structure": {"cell": {"a": 6.706, "b": 6.786, "c": 10.917, "alpha": 93.57, "beta": 96.48, "gamma": 70.72}, "sites": [["Ag", "2i", 0.2819, 0.0482, 0.4212], ["C", "2i", 0.0451, 0.6424, 0.0873], ["C", "2i", 0.1006, 0.2004, 0.5583], ["C", "2i", 0.146, 0.3013, 0.9862], ["C", "2i", 0.1918, 0.4432, 0.0737], ["C", "2i", 0.2283, 0.8068, 0.8244], ["C", "2i", 0.2163, 0.6345, 0.7311], ["C", "2i", 0.3928, 0.9304, 0.2563], ["C", "2i", 0.3958, 0.3822, 0.151], ["C", "2i", 0.5991, 0.4164, 0.3468], ["N", "2i", -0.0326, 0.2916, 0.6199], ["N", "2i", 0.4013, 0.4455, 0.2675], ["N", "2i", 0.4284, 0.8698, 0.1565], ["N", "2i", 0.4323, 0.7357, 0.8986], ["H", "2i", 0.0827, 0.7532, 0.1536], ["H", "2i", 0.1034, 0.8427, 0.8862], ["H", "2i", 0.0677, 0.6824, 0.6715], ["H", "2i", 0.262, 0.5361, 0.3018], ["H", "2i", 0.2591, 0.1461, 0.9778], ["H", "2i", 0.2148, 0.9498, 0.7777], ["H", "2i", 0.2235, 0.4954, 0.7788], ["H", "2i", 0.4425, 0.7746, 0.9911], ["H", "2i", 0.5829, 0.5611, 0.4007], ["H", "2i", 0.622, 0.2911, 0.4112]], "relaxed_in": "r²SCAN+rVV10", "starting_structure": "a measured one from the Crystallography Open Database"}, "ground_state": {"method": "r²SCAN+rVV10", "program": "dft", "energy_above_hull_meV_per_atom": 216, "band_gap_eV": 2.83, "magnetic_order": "none"}, "notes_on_the_results": {"notes": ["The conduction bands are as low at the zone-boundary point k = (0, 0.5, −0.5), to within 0.01 eV.", "The gap with spin–orbit coupling is HSE06's, less the 0.01 eV that the coupling takes from the gap in r²SCAN on this structure.", "The remaining notes are on the crystal's structure and ground state.", "The crystal's relaxation moved far from the starting structure.", "Its volume ends 10% smaller and its cell's b ends 7% shorter than in the measured structure from which it began. The calculation leaves out thermal and zero-point expansion."]}, "run_times": {"this_property": ["HSE06 single point with band energies (48 atoms, 24 k-points, bands at 4 k-points): 25 s on 32 vCPUs (AMD EPYC).", "r²SCAN single point, 2 runs (48 atoms): 8 s (24 k-points) and 20 s (90 k-points) on 16 vCPUs (AMD EPYC).", "r²SCAN single point with band energies, 2 runs (48 atoms, 24 k-points): 13 s (bands at 23 k-points) and 22 s (bands at 92 k-points) on 16 vCPUs (AMD EPYC).", "r²SCAN+SOC single point with band energies (48 atoms, 24 k-points, with a search for the band edges over many further k-points): 28 s on 16 vCPUs (AMD EPYC).", "Together these used 38 vCPU-minutes.", "Of these, the runs added for a study of the band edges with spin–orbit coupling (methods run: r²SCAN, r²SCAN+SOC) used 24 vCPU-minutes.", "A calculation may also rest on runs that weren't added for it."]}}